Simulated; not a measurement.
{"formula": "C4H9B5La2O15", "space_group": "Cc", "property": "band gap", "method": {"name": "HSE06, without phonons or spin–orbit coupling, but for the values that name the coupling", "program": "dft"}, "notes": ["HSE06's band edges were sought on its k-mesh, at points where the ground state's bands lie at or near their edges, and where its own levels pointed to a narrower gap. So a place that symmetry doesn't fix is usually taken from those bands, and is only rough.", "Coordinates of k are in the reciprocal axes of the conventional cell."], "values": {"band_gap_eV": 6.57, "gap_type": "indirect", "valence_top_at": "Γ", "conduction_bottom_at": "zone-boundary point k = (0, 1, 0.5)", "least_direct_gap_eV": 6.64, "least_direct_gap_at": "near k = (0.33, 1, 0.33)", "band_gap_with_spin_orbit_eV": 6.57}, "structure": {"cell": {"a": 10.651, "b": 19.96, "c": 6.47, "beta": 90.55}, "sites": [["La", "4a", 0.0085, 0.0686, -0.001], ["La", "4a", 0.2356, 0.2667, 0.3295], ["H", "4a", 0.0846, 0.4212, 0.0905], ["H", "4a", 0.1464, 0.5009, 0.0187], ["H", "4a", 0.202, 0.4272, 0.8986], ["H", "4a", 0.2769, 0.051, 0.4747], ["H", "4a", 0.3112, 0.0629, 0.7004], ["H", "4a", 0.39, 0.1493, 0.5185], ["H", "4a", 0.4632, 0.1692, 1.0644], ["H", "4a", 0.4708, 0.0901, 0.9317], ["H", "4a", 0.4613, 0.0932, 0.2047], ["B", "4a", -0.002, 0.2584, 0.0343], ["B", "4a", 0.0042, 0.1938, 0.6928], ["B", "4a", 0.0282, 0.0966, 0.455], ["B", "4a", 0.1767, 0.2725, 0.7978], ["B", "4a", 0.4097, 0.2999, 0.8442], ["C", "4a", 0.1684, 0.4482, 0.0444], ["C", "4a", 0.2726, 0.4419, 0.2002], ["C", "4a", 0.2904, 0.1145, 0.0512], ["C", "4a", 0.4311, 0.1175, 0.0611], ["O", "4a", 0.0016, 0.2458, 0.2533], ["O", "4a", 0.0447, 0.1241, 0.6496], ["O", "4a", 0.0803, 0.0392, 0.3904], ["O", "4a", 0.1113, 0.238, 0.6485], ["O", "4a", 0.1267, 0.2849, 0.9865], ["O", "4a", 0.2223, 0.1557, 0.1487], ["O", "4a", 0.2403, 0.0684, 0.9449], ["O", "4a", 0.2707, 0.3957, 0.3352], ["O", "4a", 0.2896, 0.295, 0.7328], ["O", "4a", 0.3449, 0.068, 0.561], ["O", "4a", 0.3634, 0.483, 0.1957], ["O", "4a", 0.3968, 0.2875, 0.0647], ["O", "4a", 0.4004, 0.1954, 0.4655], ["O", "4a", 0.4525, 0.3697, 0.8143], ["O", "4a", 0.4726, 0.3033, 0.4115]], "relaxed_in": "r²SCAN+rVV10", "starting_structure": "a measured one from the Crystallography Open Database"}, "ground_state": {"method": "r²SCAN+rVV10", "program": "dft", "energy_above_hull_meV_per_atom": 41, "band_gap_eV": 5.14, "magnetic_order": "none"}, "notes_on_the_results": {"notes": ["Spin–orbit coupling doesn't change the gap in r²SCAN on this structure, and so is taken not to change HSE06's."], "on_the_method": {"known_error": "In our tests on 19 crystals other than halides to which it gave over 6 eV, HSE06 missed the measured gap, mostly an edge of absorption, by 0.65 eV on average, and was usually too narrow."}}, "run_times": {"this_property": ["HSE06 single point with band energies (70 atoms, 9 k-points, bands at 7 k-points): 96 s on 16 vCPUs (AMD EPYC).", "r²SCAN single point, 2 runs (70 atoms): 12 s (16 k-points) and 32 s (60 k-points) on 16 vCPUs (AMD EPYC).", "r²SCAN single point with band energies, 2 runs (70 atoms, 16 k-points): 35 s (bands at 35 k-points) and 44 s (bands at 61 k-points) on 16 vCPUs (AMD EPYC).", "r²SCAN+SOC single point with band energies (70 atoms, 16 k-points, with a search for the band edges over many further k-points): 5.2 min on 16 vCPUs (AMD EPYC).", "Together these used 2.3 vCPU-hours.", "Of these, the runs added for a study of the band edges with spin–orbit coupling (methods run: r²SCAN, r²SCAN+SOC) used 1.9 vCPU-hours.", "A calculation may also rest on runs that weren't added for it."]}}